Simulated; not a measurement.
{"formula": "LaNb3O9", "space_group": "C2/m", "property": "quasiparticle band gap", "method": {"name": "G₀W₀ from r²SCAN, without phonons or spin–orbit coupling, but for the values that name the coupling", "program": "dft", "known_error": "In our tests on 47 oxides of early transition metals, G₀W₀ from r²SCAN was nearly always too wide: by 0.3 eV on average against ten band gaps, and by 1.2 against 37 edges of absorption. With Ti, V or Cr that is probably partly because our basis is incomplete."}, "notes": ["Whether the gap is direct is left open, since the calculated cell is nearly 3 copies of a smaller one, whose bands it folds together.", "For the gap with spin–orbit coupling, each band edge is moved as the coupling moves it in r²SCAN.", "Excitons absorb light below this gap: by some tens of meV in a covalent semiconductor, by up to several tenths of an eV in an oxide, and by 1 to 4 eV where molecular ions or separate groups, such as NO₂⁻ or VO₄³⁻, hold them.", "The DFT code gives the quasiparticle levels, and our own scripts extrapolate them in plane waves and k-points and interpolate them onto a denser mesh of k-points."], "caution": "The crystal's structure or ground state is in some doubt; see the notes after the results.", "values": {"band_gap_eV": 3.38, "gap_type": null, "least_direct_gap_eV": null, "numerical_error_eV": 0.07, "quasiparticle_weight_at_valence_top": 0.74, "quasiparticle_weight_at_conduction_bottom": 0.79, "gap_between_the_same_states_in_r²SCAN_eV": 2.32, "gap_between_the_same_states_with_bare_exchange_eV": 12.5, "band_gap_with_spin_orbit_eV": 3.38}, "measured": ["Measured on LaNb3O9 (perovskite): band gap 3.22 eV."], "structure": {"cell": {"a": 16.696, "b": 5.537, "c": 9.747, "beta": 125.32}, "sites": [["La", "4i", 0.1695, 0, 0.0001], ["Nb", "4i", 0.0885, 0, 0.2489], ["Nb", "4i", 0.2412, 0, 0.7294], ["Nb", "4i", 0.4287, 0, 0.2601], ["O", "2a", 0, 0, 0], ["O", "2d", 0, 0.5, 0.5], ["O", "4i", 0.166, 0, 0.4947], ["O", "4i", 0.324, 0, 0.0041], ["O", "8j", 0.0093, 0.2386, 0.7679], ["O", "8j", 0.1641, 0.2432, 0.2298], ["O", "8j", 0.1734, 0.2488, 0.768]], "relaxed_in": "r²SCAN", "starting_structure": "a calculated one from the Materials Project"}, "ground_state": {"method": "r²SCAN", "program": "dft", "energy_above_hull_meV_per_atom": 26, "band_gap_eV": 2.32, "magnetic_order": "none"}, "notes_on_the_results": {"notes": ["On 16 k-points, with the screening and the empty bands cut off at 100 eV, G₀W₀'s gap is an unconverged 3.10 eV. Extrapolating the mesh, from 9 and 16 points, changes that by 0.00 eV. Extrapolating the basis, by runs with harder PAW files and cutoffs of up to 260 eV on a coarser mesh, and by a remainder that is fitted to higher cutoffs in small cells, changes it by +0.27 eV. The numerical error is about ±0.07 eV, mostly from the basis.", "Spin–orbit coupling changes r²SCAN's gap by under 0.02 eV.", "The remaining notes are on the crystal's structure and ground state.", "The crystal lies 26 meV per atom above another structure of this formula, one from Alexandria in space group P2_1/m."]}, "run_times": {"this_property": ["G₀W₀@r²SCAN quasiparticle energies with their ground state, 3 runs (26 atoms): from 24 s (9 k-points, 939 bands, 100 eV screening cutoff) to 1.9 min (4 k-points, 1,873 bands, 165 eV screening cutoff) on 16 vCPUs, summing to 3.3 min.", "G₀W₀@r²SCAN quasiparticle energies with their ground state, 2 runs (26 atoms, 4 k-points): 26 s (939 bands, 100 eV screening cutoff) and 56 s (1,002 bands, 105 eV screening cutoff) on 4 vCPUs (AMD EPYC).", "G₀W₀@r²SCAN quasiparticle energies with their ground state (26 atoms, 4 k-points, 3,604 bands, 260 eV screening cutoff): 2.6 min on 60 vCPUs (Intel Xeon).", "r²SCAN single point with band energies (26 atoms, 36 k-points, bands at 7 k-points): 27 s on 4 vCPUs (Intel Xeon 6975P-C).", "r²SCAN+SOC single point with band energies (26 atoms, 36 k-points, with a search for the band edges over many further k-points): 19 s on 16 vCPUs (AMD EPYC).", "Together these used 3.7 vCPU-hours."]}}